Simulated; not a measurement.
{"formula": "Y5AuIn4", "space_group": "P4/mmm", "property": "magnetic moments under pressure", "method": {"name": "r²SCAN, from cells of slightly less and more volume with the shape and atoms relaxed, at 0 K", "program": "dft", "known_error": "In our tests of r²SCAN on three strongly magnetic metals, the net moment's fall with pressure was within 12% of the measured one in two of them, but three times too small in YFe₂, and in 29 crystals whose d ln m/d ln V was 1 or more, another meta-GGA found no magnetic order in half, and typically differed by a factor of two in the rest."}, "notes": ["The values leave out spin–orbit coupling."], "caution": "The crystal's structure or ground state is in some doubt; see the notes after the results.", "structure": {"cell": {"a": 3.557, "c": 20.431}, "sites": [["Y", "1a", 0, 0, 0], ["Y", "2g", 0, 0, 0.2064], ["Y", "2g", 0, 0, 0.4125], ["Au", "1d", 0.5, 0.5, 0.5], ["In", "2h", 0.5, 0.5, 0.1035], ["In", "2h", 0.5, 0.5, 0.3098]], "relaxed_in": "r²SCAN", "starting_structure": "a calculated one from the Alexandria database"}, "values": {"log_moment_slope_with_log_volume": -0.55, "hydrostatic_bulk_modulus_GPa": 65.6}, "ground_state": {"method": "r²SCAN", "program": "dft", "energy_above_hull_meV_per_atom": 27, "magnetic_order": "ferrimagnetic", "kind_of_order_is_decided_in_this_method": false}, "notes_on_the_results": {"notes": ["With 2% less and more volume (steps of 0.02 in ln V), and the shape and atoms relaxed, in the same magnetic order, the pressure changes by +1.37 and −1.25 GPa, which is a bulk modulus of 65.6 GPa. Each 1% of volume changes a by 0.38% and c by 0.25%.", "The integral of the spin density's size, which is 0.12 μB per atom, changes by +0.99% when squeezed and by −1.21% when stretched, so d ln m/d ln V is −0.55. The net moment changes by +0.004 and −0.008 μB per formula unit.", "The remaining notes are on the crystal's structure and ground state.", "The magnetic order is undecided, since the lowest states are too close to rank with confidence. DFT often gives a metal weak moments that the real one lacks, so this one's may not be real."]}, "run_times": {"this_property": ["r²SCAN relaxation in a fixed cell, 7 runs (10 atoms, 392 k-points, spin-polarised): from 20 s (1 step) to 41 s (3 steps) on 16 vCPUs (AMD EPYC), summing to 3.5 min."]}}